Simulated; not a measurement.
{"formula": "CoH4C6O3", "space_group": "P-1", "property": "band gap", "method": {"name": "HSE06, without phonons or spin–orbit coupling, but for the values that name the coupling", "program": "dft", "known_error": "In our tests on crystals of molecules or rare-gas atoms, HSE06's gap was 2 to 4.6 eV narrower than our G₀W₀'s and 3.8 narrower than one measured band gap, though 0.3 above one edge of absorption."}, "notes": ["If this gap lies between the filled and the empty d levels of Co, HSE06 may overstate it, since in pyrite it sets such levels over 1 eV farther apart than GW does (Zhang and Jiang, 2021, Front. Chem. 9, 747972).", "Coordinates of k are in the reciprocal axes of the conventional cell."], "structure": {"cell": {"a": 6.437, "b": 6.473, "c": 7.994, "alpha": 88.74, "beta": 78.67, "gamma": 77.42}, "sites": [["Co", "2i", 0.1561, 0.2784, 0.2461], ["H", "2i", 0.1052, 0.6807, 0.1817], ["H", "2i", 0.1686, 0.3579, 0.7318], ["H", "2i", 0.3768, 0.3521, 0.4918], ["H", "2i", 0.4069, 0.5197, 0.3059], ["C", "2i", 0.0031, 0.5975, 0.27], ["C", "2i", 0.0697, 0.7974, 0.8051], ["C", "2i", 0.0744, 0.516, 0.4203], ["C", "2i", 0.246, 0.0533, 0.3594], ["C", "2i", 0.3031, 0.4378, 0.393], ["C", "2i", 0.3408, 0.2765, 0.0486], ["O", "2i", 0.2132, 0.8507, 0.8429], ["O", "2i", 0.3089, 0.9145, 0.4409], ["O", "2i", 0.4608, 0.2683, 0.921]], "relaxed_in": "r²SCAN+rVV10", "starting_structure": "a measured one from the Crystallography Open Database"}, "values": {"band_gap_eV": 4.24, "gap_type": "indirect, but nearly direct", "valence_top_at": "Γ", "conduction_bottom_at": "zone-boundary point k = (0.5, 0.5, 0.5)", "least_direct_gap_eV": 4.26, "least_direct_gap_at": "zone-boundary point k = (0.5, 0.5, 0.5)", "band_gap_with_spin_orbit_eV": 4.24}, "ground_state": {"method": "r²SCAN+rVV10", "program": "dft", "energy_above_hull_meV_per_atom": 313, "band_gap_eV": 2.99, "magnetic_order": "none"}, "notes_on_the_results": {"notes": ["Spin–orbit coupling doesn't change the gap in r²SCAN on this structure, and so is taken not to change HSE06's.", "The remaining notes are on the crystal's structure and ground state.", "Its volume ends 8% smaller than in the measured structure from which it began. The calculation leaves out thermal and zero-point expansion."]}, "run_times": {"this_property": ["HSE06 single point with band energies (28 atoms, 36 k-points, bands at 4 k-points): 19 s on 16 vCPUs (AMD EPYC).", "r²SCAN single point, 2 runs (28 atoms): 6 s (36 k-points) and 15 s (140 k-points) on 16 vCPUs (AMD EPYC).", "r²SCAN single point with band energies, 3 runs (28 atoms, 36 k-points): from 5 s (bands at 30 k-points) to 10 s (bands at 112 k-points) on 16 vCPUs (AMD EPYC), summing to 23 s.", "r²SCAN+SOC single point with band energies (28 atoms, 36 k-points, with a search for the band edges over many further k-points): 18 s on 16 vCPUs (AMD EPYC).", "Together these used 22 vCPU-minutes.", "Of these, the runs added for a study of the band edges with spin–orbit coupling (methods run: r²SCAN, r²SCAN+SOC) used 17 vCPU-minutes.", "A calculation may also rest on runs that weren't added for it."]}}